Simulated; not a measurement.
{"formula": "In16Sn12Bi", "space_group": "Cm", "property": "Mössbauer parameters", "of": {"nucleus": "119Sn"}, "method": {"name": "r²SCAN", "program": "dft", "known_error": "In our tests its isomer shifts missed 27 measured ones by 0.12 mm/s on average, and its splittings were typically a quarter off, and too large for tin(II)."}, "notes": ["The parameters are for atoms at rest. Velocities are for the γ ray of 23.87 keV. The splitting has the sign of eQVzz, for the excited level's tabulated quadrupole moment Q of −132 mb (Stone, IAEA, INDC(NDS)-0833, 2021). A site's number counts its element's sites in the structure's order.", "The isomer shift is against CaSnO₃ or SnO₂, from the density at the nucleus by a straight line that is fitted to the measured shifts of 27 sites. How well it ranks similar crystals hasn't been tested.", "Spin–orbit coupling is left out, which can move the gradients at and beside In, Sn and Bi. In our tests it moved some heavy elements' by next to nothing, and Bi's in Bi₂Se₃ by over half.", "Where the asymmetry is near 1, the signs and Vzz's axis say little.", "The remaining notes are on the crystal's structure and ground state.", "r²SCAN puts grey tin, the reference for Sn, about 0.1 eV per atom too far below white tin, the metal (against the real difference in Mehl et al., arXiv:2010.07168). So a metal's formation energy can be about 0.1 eV too high for each Sn atom, as our fit to measured intermetallics also finds, with a wide scatter. That changes its energy above the hull only where elemental Sn is a competing phase."], "caution": "The crystal's structure or ground state is in some doubt; see the notes after the results.", "structure": {"cell": {"a": 12.912, "b": 14.823, "c": 9.213, "beta": 109.11}, "sites": [["In", "2a", 0, 0, 0], ["In", "2a", -0.0201, 0, 0.3258], ["In", "2a", 0.3074, 0, 0.5531], ["In", "2a", 0.5412, 0, 0.479], ["In", "4b", 0.032, 0.3022, 0.1972], ["In", "4b", 0.1275, 0.2167, -0.0564], ["In", "4b", 0.2524, 0.3701, 0.176], ["In", "4b", 0.2276, 0.3382, 0.6372], ["In", "4b", 0.2998, 0.1258, 0.8194], ["In", "4b", 0.3919, 0.2417, 0.4191], ["Sn", "2a", 0.5953, 0, -0.047], ["Sn", "2a", 0.7717, 0, 0.4507], ["Sn", "4b", -0.0171, 0.1043, 0.6718], ["Sn", "4b", 0.1275, 0.1677, 0.4715], ["Sn", "4b", 0.0102, 0.3587, 0.7132], ["Sn", "4b", 0.2231, 0.1036, 0.2296], ["Sn", "4b", 0.3752, 0.3202, -0.0385], ["Bi", "2a", 0.4239, 0, 0.1163]], "relaxed_in": "r²SCAN", "starting_structure": "a calculated one from the Alexandria database"}, "values": {"sites": {"Sn1": {"isomer_shift_mm_per_s": 2.53, "quadrupole_splitting_mm_per_s": -0.76, "Vzz_1e21_V_per_m2": 8.44, "asymmetry": 0.76, "Vzz_axis": "towards a neighbouring Bi"}, "Sn2": {"isomer_shift_mm_per_s": 2.61, "quadrupole_splitting_mm_per_s": 0.29, "Vzz_1e21_V_per_m2": -3.43, "asymmetry": 0.24, "Vzz_axis": "at 30° to its shortest bond (to In)"}, "Sn3": {"isomer_shift_mm_per_s": 2.84, "quadrupole_splitting_mm_per_s": -0.48, "Vzz_1e21_V_per_m2": 5.58, "asymmetry": 0.49, "Vzz_axis": "at 85° to its shortest bond (to In)"}, "Sn4": {"isomer_shift_mm_per_s": 2.44, "quadrupole_splitting_mm_per_s": 0.53, "Vzz_1e21_V_per_m2": -5.91, "asymmetry": 0.72, "Vzz_axis": "at 28° to its shortest bond (to In)"}, "Sn5": {"isomer_shift_mm_per_s": 2.45, "quadrupole_splitting_mm_per_s": -0.41, "Vzz_1e21_V_per_m2": 4.44, "asymmetry": 0.88, "Vzz_axis": "at 71° to its shortest bond (to Sn)"}, "Sn6": {"isomer_shift_mm_per_s": 2.69, "quadrupole_splitting_mm_per_s": -0.51, "Vzz_1e21_V_per_m2": 5.45, "asymmetry": 0.93, "Vzz_axis": "at 85° to its shortest bond (to In)"}, "Sn7": {"isomer_shift_mm_per_s": 2.48, "quadrupole_splitting_mm_per_s": 0.58, "Vzz_1e21_V_per_m2": -6.63, "asymmetry": 0.63, "Vzz_axis": "towards a neighbouring In"}}, "mean_isomer_shift_mm_per_s": 2.58}, "ground_state": {"method": "r²SCAN", "program": "dft", "energy_above_hull_meV_per_atom": 89, "magnetic_order": "none"}, "notes_on_the_results": {"notes": ["At Sn2, a coarser mesh of k-points changes the quadrupole splitting by 0.03 mm/s.", "At Sn3, a coarser mesh of k-points changes the quadrupole splitting by 0.04 mm/s.", "At Sn4, a coarser mesh of k-points changes the quadrupole splitting by 0.04 mm/s.", "At Sn5, a coarser mesh of k-points changes the quadrupole splitting by 0.03 mm/s.", "At Sn6, a coarser mesh of k-points changes the quadrupole splitting by 0.04 mm/s.", "By Löwdin's projections, Sn1's valence shell holds 1.52 s and 2.37 p electrons, of which the p orbital along the axis of Vzz holds 0.73 electrons, and the two across it 0.82 each on average; Sn4's valence shell holds 1.46 s and 2.51 p electrons, of which the p orbital along the axis of Vzz holds 0.89 electrons, and the two across it 0.81 each on average; Sn7's valence shell holds 1.45 s and 2.49 p electrons, of which the p orbital along the axis of Vzz holds 0.88 electrons, and the two across it 0.81 each on average. These counts move charge from anions to cations, so they compare only between sites with like neighbours, and to about 0.03 electron. In our tests an imbalance of under 0.2 electron followed the gradient poorly. In a few test crystals an s electron was worth about +3.6 mm/s of shift, and a p electron −0.4.", "The remaining notes are on the crystal's structure and ground state.", "The crystal's relaxation moved far from the starting structure."]}, "run_times": {"this_property": ["r²SCAN single point with electric field gradients, 2 runs (29 atoms): 53 s (80 k-points) and 94 s (144 k-points) on 16 vCPUs (Intel Xeon).", "r²SCAN single point (29 atoms, 120 k-points): 3.8 min on 16 vCPUs (Intel Xeon).", "Together these used 1.7 vCPU-hours."]}}